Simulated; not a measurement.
{"property": "the formation energy and dipole of a step, from a vicinal face", "crystal": "fcc Ni", "terrace": "(100)", "step": "the step along [011]", "vicinal_face": "(3 -1 1)", "PBEsol_sizes_ang": {"terraces' width": 3.67, "step's period": 2.45, "step's height": 1.73}, "series": ["The step along [011] on Ni(100), by the terraces' width", "The step along [011] between (100) terraces, on the (3 -1 1) faces of fcc crystals, by the crystal"], "method": "Plane-wave PAW DFT in VASP 6.6.1, in r²SCAN+rVV10, PBEsol, RPBE and LDA, with the dataset Ni (made for PBE), a cutoff of 400 eV and 0.3 eV of first-order Methfessel–Paxton smearing, from which the energies are extrapolated to none. In rVV10, b is 11.95. PBEsol relaxed the atoms, keeping their symmetry, until no force passed 0.008 eV/Å, with rough real-space projectors and 72 k-points in the whole zone. Each method's energy is a single point on that structure, stretched to the method's own bulk lattice, on 392 k-points in PBEsol and as dense a mesh in the others. Each slab's energy includes a small correction for the truncation of its Ewald sum. The runs began ferromagnetic, with collinear spins. There is no spin–orbit, zero-point or thermal term. No reconstruction was tried, though some real faces and edges have one.", "definitions": "A vicinal face is a regular staircase of terraces and steps, each one layer high. The step's energy is the face's energy less that of its terraces, for each period or length of step, so it includes the steps' interaction at this spacing. The terraces' part is read from a straight line through the energies of relaxed flat slabs of 5 to 15 layers, whose single points have 2048 k-points, at as many Ni atoms for the area projected on the terrace. That fit, and the mean that gives the terrace's work function, weight the thicker slabs more. The dipole is the fall in the work function from the flat terrace's, times the face's area for each period of step and the vacuum's permittivity, and is positive with its positive end outward. Each slab was cut from the bulk crystal with a centre of inversion, so that its two faces are alike, and no atom is held. Lengths are in Å, and atoms are listed from the outermost in. Neighbours are those within 2.94 Å as cut. An atom's move and the mean change in its distances to them are from the slab as cut. Its d centre is the mean energy of its filled d states, relative to the Fermi level. Its moment is that within its PAW sphere.", "known_errors": "This method missed our check against 13 measured step energies, some of which are free energies at high temperature. r²SCAN+rVV10's median error was 17% (PBEsol 11%, LDA 14%, RPBE 41%), within our mark of 20%, but only 61% of clearly different pairs came in the right order, where we asked for 80%. Its eight values on Cu, Ag, Pt and Pb were all within 20%, and two on TiN(100) within 31%. On Nb(110) it was five times the measured value, whose surface probably held oxygen. Its dipoles were 28% under the measured one on Cu(111), and 76% under on Pt(111). In PBEsol tests, steps' energies on Cu(111), Cu(100), Ru(0001), Mo(110) and Ir(111) stayed within ±1.5% in slabs 16 to 24 Å thick. Al's were up to 17% higher at 18 Å than at 24 Å with a denser k-mesh and wider smearing, and their dipoles were up to 3.5 times as large, or of the other sign. From 24 to 36 Å, four of Al's then stayed within ±3%, though their dipoles still moved by 10 to 28%. One on Ir(110) varied by ±9% from 18 to 30 Å, one on Pb(100) by ±10% from 18 to 24 Å, and one on Pb(111) by ±13% from 18 to 36 Å. On wide terraces of Cu and Ag, a k-mesh 1.7 times as dense each way moved them by 1 to 3%. Relaxing in each method moved those on Cu, Ru, Mo and TiN(100) by at most 0.5%. None of 13 steps found a lower structure when shaken in a cell twice as long.", "step_energy_meV_per_period": {"r²SCAN+rVV10": 192, "PBEsol": 217, "RPBE": 164, "LDA": 229}, "step_energy_meV_per_ang": {"r²SCAN+rVV10": 78.3, "PBEsol": 88.6, "RPBE": 65.4, "LDA": 94.5}, "agreement": "The methods agree on its sign, and their range is 32% of their mean.", "changes_in_PBEsol's_energy_per_period_in_numerical_checks": {"a slab about 13 Å thick in place of 18": "+1 meV (0%)", "a k-mesh about 1.25 times as coarse each way": "-1 meV (0%)", "the two flat slabs of the nearest thicknesses in place of the line through all": "+0 meV (0%)"}, "vicinal_face's_surface_energy_J_per_m2": {"r²SCAN+rVV10": 2.883, "PBEsol": 2.727, "RPBE": 2.024, "LDA": 2.961}, "vicinal_face's_work_function_eV": {"r²SCAN+rVV10": 4.61, "PBEsol": 4.81, "RPBE": 4.47, "LDA": 5.11}, "step_dipole_debye_per_period": {"r²SCAN+rVV10": 0.123, "PBEsol": 0.064, "RPBE": 0.065, "LDA": 0.057}, "in_PBEsol": {"missing_neighbours_per_period_beyond_the_terraces'": 1.0, "estimate_from_the_terrace's_energy_and_square_roots_of_neighbour_counts_meV_per_period": 258, "fall_in_the_step's_energy_by_relaxation_meV_per_period": 32, "slab": {"face": "(3 -1 1)", "atoms": {"Ni": 16}, "thickness_in_the_terrace's_layers": 10.7, "cell_ang": [[2.448, 0.0, 0.0], [1.224, 4.06, 0.0], [0.0, 0.0, 27.7]], "upper_face's_atoms_that_lack_neighbours": ["Ni at 2.45 0.38 21.57; 7 neighbours; moved by +0.00 +0.01 -0.11; bonds -2.1%; d centre -1.69 eV; 0.75 μB", "Ni at 1.22 2.23 20.69; 10 neighbours; moved by +0.00 +0.01 +0.05; bonds -0.3%; d centre -1.91 eV; 0.68 μB"]}}, "terrace's_surface_energy_J_per_m2": {"r²SCAN+rVV10": 2.846, "PBEsol": 2.628, "RPBE": 1.96, "LDA": 2.857}, "terrace's_work_function_eV": {"r²SCAN+rVV10": 5.08, "PBEsol": 5.05, "RPBE": 4.71, "LDA": 5.33}, "bulk_lattices_ang": {"r²SCAN+rVV10": {"a": 3.47}, "PBEsol": {"a": 3.462}, "RPBE": {"a": 3.554}, "LDA": {"a": 3.426}}, "bulk_moments_muB": {"r²SCAN+rVV10": 0.73, "PBEsol": 0.63, "RPBE": 0.66, "LDA": 0.6}, "run_times": ["r²SCAN+rVV10 fit of a bulk lattice, in VASP (1 atoms): 470 s on 16 vCPUs (AMD EPYC).", "PBEsol fit of a bulk lattice, in VASP (1 atoms): 123 s on 16 vCPUs (AMD EPYC).", "RPBE fit of a bulk lattice, in VASP (1 atoms): 62 s on 16 vCPUs (Intel Xeon).", "LDA fit of a bulk lattice, in VASP (1 atoms): 122 s on 16 vCPUs (AMD EPYC).", "PBEsol relaxation of a slab, in VASP, 13 runs (5 to 16 atoms): 201 to 2,335 s each on 16 vCPUs (AMD EPYC, Intel Xeon).", "r²SCAN+rVV10 single point of a slab, in VASP, 13 runs (5 to 16 atoms): 749 to 16,497 s each on 16 vCPUs (AMD EPYC, Intel Xeon).", "PBEsol single point of a slab, in VASP, 18 runs (5 to 16 atoms): 208 to 4,193 s each on 16 vCPUs (AMD EPYC, Intel Xeon).", "RPBE single point of a slab, in VASP, 17 runs (5 to 16 atoms): 253 to 4,402 s each on 16 vCPUs (AMD EPYC, Intel Xeon).", "LDA single point of a slab, in VASP, 17 runs (5 to 16 atoms): 272 to 4,782 s each on 16 vCPUs (AMD EPYC, Intel Xeon)."]}